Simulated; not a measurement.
{"material": "HfO2 with Y on 12.5% of the cation sites and compensating vacancies on 3.12% of the O sites, as a (001) film at +2% biaxial strain", "series": ["HfO2 with 2n Y on cation sites and n anion vacancies, in a cell of 32 formula units, as a (001) film at +2% strain: the number n changes", "Fluorite oxides with 4 Y on cation sites and 2 anion vacancies, in a cell of 32 formula units, as a (001) film at +2% strain: the host changes", "HfO2 with 4 X on cation sites and 2 anion vacancies, in a cell of 32 formula units, as a (001) film at +2% strain: the element X changes", "HfO2 with 4 Y on cation sites and 2 anion vacancies, in a cell of 32 formula units, as a (001) film: the strain changes"], "method": "Plane-wave PAW DFT in our DFT code, with static nuclei, in a neutral periodic cell of 32 formula units, Hf28Y4O62. Structures were searched with the learned potential PET-MAD, which also proposed the steps, and relaxed on r²SCAN+rVV10's forces at the k-point (¼, ¼, ¼). Values in r²SCAN, PBEsol and LDA are each relaxed again in that functional, on its own lattice, and HSE06's are single points on the r²SCAN+rVV10 structures. Energies, gaps and charges are taken on four k-points that include Γ, after a search for lower electronic states, which also tries spin in the main method, and in the others if the gap is narrow. A gap is between the last filled and the first empty level there, a defect's included. The smooth cutoff is centred at 570 eV, or 510 eV in HSE06. The film is a bulk cell with no surfaces, whose plane is held at this strain from the same composition's stress-free polar phase (positive is tensile). It can stretch and shear out of that plane. The polar phase's long axis is a, its polar and spacer layers alternate along b, and its polar axis is c. Space groups are those of the pure oxides. Each phase was tested for a plateau by relaxing its atoms further, towards 0.001 eV/Å, and then its cell if they moved, and any fall of over 0.5 meV per formula unit was kept. The cations are in one fixed quasi-random arrangement. Coordinations are Hoppe's effective ones, with their weighted bond lengths. PET-MAD tried each compensating vacancy or guest anion on each site in turn, separately in each stress-free phase. With several such vacancies that reaches only a few of their arrangements, so a phase's lowest one may lie several to tens of meV per formula unit under the one that is given. The search for the tetragonal phase leans against forms in which Hf and Zr lose their eighth bond, and of two searches for a sevenfold phase, one that keeps it whole is preferred to one that half collapses. Each rival phase is clamped to the same plane, in the lowest of the orientations that fit it best. The polar phase has the film's named orientation, and is listed again in its own lowest one, which is the fair match for its rivals. Lattices are in the first one's axes. The orientations that are tried follow the pure phase's shape and symmetry, so with dopants or vacancies an untried one can lie lower. The other methods keep the main one's orientations, which needn't be their lowest, as the functionals differ in how far they favour a denser one. A phase that wasn't found may last in an orientation that fits less well. Two cells' levels are lined up by the mean electrostatic potential at their O atoms. There is no vibrational, surface or interface energy.", "known_errors": ["The checks against measurements give mean differences, for r²SCAN+rVV10 unless another method is named. Our marks were set beforehand. A value's is in brackets, and changes between compositions or stresses have to be within 50% of their size, with 80% going the right way.", "The polar phase's lattice constants, against measured ones of HfO2 with Ce, Y or Zr and of ZrO2: 0.6% off on 16 values (mark 1%). This met our marks.", "The HSE06 gap, against a film of Hf0.5Zr0.5O2: 6% too high on 1 value (mark 10%). This met our marks.", "The tetragonal phase's energy over the monoclinic's at 0 K, against the heats of that change in hot HfO2 and ZrO2: 28% too high on 2 values (mark 30%); the change is 98% off. This missed our marks.", "Whether the dopants with which one lab found a high remanent polarisation (Y, La, Sr, Ba, Nd, Sm and Er) favour polar over monoclinic HfO2, at 6.25%, more than those with a low one (Al, Ga, In, Mg, Co and Ni): 42 of 42 pairs go the right way. This met our marks. The order within either group wasn't tested.", "Which way HfO2's phases move with more Y, Sr, Ba, Mg or Ce, against experiment: 5 of 6 go the right way. This met our marks. The wrong one is Mg's.", "Other dopants weren't checked, nor the effects of vacancies or strain.", "VASP's r²SCAN+rVV10 differs by 6% on 23 energies (of 36 meV per formula unit on average).", "In undoped crystals, on 33 energies (of 47 meV per formula unit on average), the differences from the RPA are 6% for r²SCAN+rVV10, 33% for r²SCAN, 13% for PBEsol, 35% for LDA and 50% for HSE06.", "A doped cell's stress-free phases are searched twice, the second time harder. So a lower form may remain.", "Another quasi-random arrangement of the dopants changed 84 energies between phases by 24% on average, and 28 meV per formula unit at most."], "doubts": ["Some of these results are doubtful; see the notes after them."], "lowest_of_these": {"r²SCAN+rVV10": "monoclinic", "PBEsol": "monoclinic", "LDA": "monoclinic", "HSE06": "monoclinic"}, "phases": {"polar orthorhombic (Pca2₁)": {"search": "PET-MAD relaxed 17 starts, of which 16 kept this phase, and r²SCAN+rVV10 refined 2.", "r²SCAN+rVV10": {"a_b_c_A": [5.349, 5.158, 5.049], "angles_deg": [89.4, 90.5, 90.0], "volume_per_cation_site_A3": 34.82, "by_element": {"Y": {"coordination": 6.7, "bond_A": 2.303, "bader_charge_e": 2.25}, "Hf": {"coordination": 6.4, "bond_A": 2.134, "bader_charge_e": 2.73}, "O": {"coordination": 3.3, "bond_A": 2.148, "bader_charge_e": -1.38}}, "mean_anion_shifts_from_fluorite_A": {"tetragonal_along_a": 0.335, "polar_along_c": 0.232, "antipolar_along_c": 0.242}, "mean_stress_in_the_plane_GPa": 7.7, "rms_shift_from_the_pure_phase_A": 0.18}, "PBEsol": {"a_b_c_A": [5.344, 5.156, 5.045], "angles_deg": [89.4, 90.5, 90.0]}, "LDA": {"a_b_c_A": [5.291, 5.117, 4.996], "angles_deg": [89.4, 90.3, 90.0]}, "gap_eV": {"r²SCAN+rVV10": 4.23, "PBEsol": 3.8, "LDA": 3.75, "HSE06": 5.37}, "lowest_sites_found": [{"what": "anion vacancy", "bonded_sites": ["Hf", "Hf", "Y"], "nearest_dopant_A": 2.1, "nearest_vacancy_A": 5.9}, {"what": "anion vacancy", "bonded_sites": ["Hf", "Hf", "Hf"], "nearest_dopant_A": 3.4, "nearest_vacancy_A": 5.9}]}, "monoclinic (P2₁/c)": {"search": "PET-MAD relaxed 20 starts, of which 20 kept this phase, and r²SCAN+rVV10 refined 2.", "r²SCAN+rVV10": {"a_b_c_A": [5.349, 5.158, 5.15], "angles_deg": [89.9, 99.2, 90.0], "volume_per_cation_site_A3": 35.07, "by_element": {"Y": {"bond_A": 2.27, "bader_charge_e": 2.24}, "Hf": {"bond_A": 2.12, "bader_charge_e": 2.71}, "O": {"coordination": 3.4, "bond_A": 2.133, "bader_charge_e": -1.37}}, "mean_stress_in_the_plane_GPa": 0.2}, "r²SCAN": {"a_b_c_A": [5.367, 5.17, 5.167], "angles_deg": [89.9, 99.3, 90.0]}, "PBEsol": {"a_b_c_A": [5.344, 5.156, 5.154], "angles_deg": [89.9, 99.5, 90.0]}, "LDA": {"a_b_c_A": [5.291, 5.117, 5.11], "angles_deg": [89.9, 99.5, 90.0]}, "gap_eV": {"r²SCAN+rVV10": 4.17, "r²SCAN": 4.22, "PBEsol": 3.68, "LDA": 3.64, "HSE06": 5.28}, "last_filled_and_first_empty_levels'_shifts_from_the_polar_phase_eV": {"HSE06": [0.04, -0.05]}, "lowest_sites_found": [{"what": "anion vacancy", "bonded_sites": ["Hf", "Hf", "Y"], "nearest_dopant_A": 2.1, "nearest_vacancy_A": 5.5}, {"what": "anion vacancy", "bonded_sites": ["Hf", "Hf", "Hf"], "nearest_dopant_A": 3.6, "nearest_vacancy_A": 5.5}]}, "antipolar orthorhombic (Pbca)": {"search": "PET-MAD relaxed 18 starts, of which 18 kept this phase, and r²SCAN+rVV10 refined 1.", "r²SCAN+rVV10": {"a_b_c_A": [5.349, 5.158, 4.981], "angles_deg": [89.8, 90.8, 90.0], "volume_per_cation_site_A3": 34.35, "by_element": {"Y": {"coordination": 6.6, "bond_A": 2.292, "bader_charge_e": 2.25}, "Hf": {"coordination": 6.6, "bond_A": 2.136, "bader_charge_e": 2.72}, "O": {"coordination": 3.4, "bond_A": 2.147, "bader_charge_e": -1.38}}, "mean_stress_in_the_plane_GPa": 5.9}, "r²SCAN": {"a_b_c_A": [5.367, 5.17, 4.996], "angles_deg": [89.8, 90.8, 90.0]}, "PBEsol": {"a_b_c_A": [5.344, 5.156, 4.978], "angles_deg": [89.8, 90.8, 90.0]}, "LDA": {"a_b_c_A": [5.291, 5.117, 4.935], "angles_deg": [89.8, 90.7, 90.0]}, "gap_eV": {"r²SCAN+rVV10": 4.42, "r²SCAN": 4.52, "PBEsol": 3.94, "LDA": 3.86, "HSE06": 5.54}, "last_filled_and_first_empty_levels'_shifts_from_the_polar_phase_eV": {"HSE06": [-0.05, 0.13]}, "lowest_sites_found": [{"what": "anion vacancy", "bonded_sites": ["Hf", "Hf", "Y"], "nearest_dopant_A": 2.0, "nearest_vacancy_A": 5.2}, {"what": "anion vacancy", "bonded_sites": ["Hf", "Hf", "Hf"], "nearest_dopant_A": 3.5, "nearest_vacancy_A": 5.2}]}, "tetragonal (P4₂/nmc)": {"search": "PET-MAD relaxed 19 starts, of which 19 kept this phase, and r²SCAN+rVV10 refined 3.", "r²SCAN+rVV10": {"a_b_c_A": [5.349, 5.158, 5.074], "angles_deg": [90.1, 92.8, 90.0], "volume_per_cation_site_A3": 34.95, "by_element": {"Y": {"coordination": 6.7, "bond_A": 2.307, "bader_charge_e": 2.25}, "Hf": {"coordination": 6.4, "bond_A": 2.132, "bader_charge_e": 2.72}, "O": {"coordination": 3.3, "bond_A": 2.149, "bader_charge_e": -1.38}}, "mean_stress_in_the_plane_GPa": 6.8, "rms_shift_from_the_pure_phase_A": 0.4, "share_of_Hf_and_Zr_with_eight_bonds_of_those_that_vacancies_allow": 0.0}, "r²SCAN": {"a_b_c_A": [5.367, 5.17, 5.092], "angles_deg": [90.0, 93.0, 90.0]}, "PBEsol": {"a_b_c_A": [5.344, 5.156, 5.076], "angles_deg": [90.0, 93.1, 90.0]}, "LDA": {"a_b_c_A": [5.291, 5.117, 5.028], "angles_deg": [90.0, 93.0, 90.0]}, "gap_eV": {"r²SCAN+rVV10": 4.69, "r²SCAN": 4.72, "PBEsol": 4.17, "LDA": 4.13, "HSE06": 5.85}, "last_filled_and_first_empty_levels'_shifts_from_the_polar_phase_eV": {"HSE06": [0.04, 0.52]}, "lowest_sites_found": [{"what": "anion vacancy", "bonded_sites": ["Hf", "Hf", "Hf", "Hf"], "nearest_dopant_A": 4.2}, {"what": "anion vacancy", "bonded_sites": ["Hf", "Hf", "Hf", "Hf"], "nearest_dopant_A": 4.4}]}, "best-oriented polar": {"search": "PET-MAD relaxed 18 starts, of which 18 kept this phase, and r²SCAN+rVV10 refined 2.", "r²SCAN+rVV10": {"a_b_c_A": [5.349, 5.158, 5.002], "angles_deg": [89.4, 89.9, 90.0], "volume_per_cation_site_A3": 34.5, "by_element": {"Y": {"coordination": 6.7, "bader_charge_e": 2.25}, "Hf": {"coordination": 6.4, "bond_A": 2.13, "bader_charge_e": 2.72}, "O": {"coordination": 3.3, "bond_A": 2.143, "bader_charge_e": -1.38}}, "mean_stress_in_the_plane_GPa": 5.1}, "r²SCAN": {"a_b_c_A": [5.367, 5.17, 5.018], "angles_deg": [89.4, 89.9, 90.0]}, "PBEsol": {"a_b_c_A": [5.344, 5.156, 4.999], "angles_deg": [89.4, 89.9, 90.0]}, "LDA": {"a_b_c_A": [5.291, 5.117, 4.956], "angles_deg": [89.4, 89.9, 90.0]}, "gap_eV": {"r²SCAN+rVV10": 4.27, "r²SCAN": 4.34, "PBEsol": 3.83, "LDA": 3.8, "HSE06": 5.41}, "last_filled_and_first_empty_levels'_shifts_from_the_polar_phase_eV": {"HSE06": [-0.02, 0.03]}}, "non-polar orthorhombic (Pbcn)": {"not_found": "It wasn't found without stress, so it wasn't tried as a film."}}, "r²SCAN+rVV10_structure_of_the_polar_phase": {"cell_A": [[10.698, 0.0, 0.0], [0.0, 10.316, 0.0], [-0.092, 0.104, 10.097]], "fractional_positions": {"Y": "0.0108 0.0030 0.0006; 0.2364 0.5178 0.2689; 0.5052 0.5126 0.4976; 0.4864 0.7450 0.7502", "Hf": "0.0168 0.0098 0.4962; 0.9853 0.2446 0.2470; 0.9791 0.2459 0.7548; 0.0189 0.5070 0.0036; 0.0098 0.5048 0.5065; 0.9833 0.7428 0.2491; 0.9791 0.7383 0.7496; 0.2345 0.0069 0.2511; 0.2325 0.0023 0.7441; 0.2573 0.2278 0.9787; 0.2659 0.2430 0.5003; 0.2323 0.5077 0.7523; 0.2647 0.7403 0.0012; 0.2425 0.7434 0.5152; 0.5166 0.0056 0.9997; 0.5298 0.0303 0.5136; 0.5015 0.2344 0.2503; 0.4873 0.2502 0.7585; 0.5170 0.5052 0.9930; 0.4921 0.7374 0.2301; 0.7404 0.0040 0.2500; 0.7374 0.0053 0.7527; 0.7660 0.2433 0.0023; 0.7739 0.2469 0.4969; 0.7335 0.5083 0.2506; 0.7324 0.5090 0.7464; 0.7683 0.7350 0.9932; 0.7630 0.7420 0.4958", "O": "0.1457 0.1470 0.1226; 0.1180 0.1477 0.3710; 0.1440 0.1337 0.6164; 0.1188 0.1443 0.8626; 0.0764 0.4034 0.1778; 0.1754 0.4116 0.4532; 0.0636 0.4083 0.6872; 0.1842 0.4042 0.9348; 0.1311 0.6525 0.1263; 0.1038 0.6443 0.3842; 0.1238 0.6400 0.6322; 0.1125 0.6366 0.8768; 0.0727 0.9070 0.1894; 0.1844 0.9114 0.4240; 0.0723 0.8973 0.6659; 0.1847 0.8955 0.9101; 0.3887 0.1375 0.1202; 0.3788 0.0912 0.3754; 0.3996 0.1322 0.6199; 0.3631 0.0984 0.8686; 0.3946 0.3526 0.3695; 0.3175 0.3454 0.6755; 0.4246 0.3402 0.9307; 0.3912 0.6024 0.1265; 0.3676 0.6741 0.3794; 0.3604 0.6095 0.6261; 0.3606 0.6036 0.8812; 0.3244 0.8515 0.1749; 0.3308 0.8673 0.6438; 0.4312 0.8413 0.9414; 0.6423 0.1364 0.1259; 0.6245 0.1488 0.3770; 0.6472 0.1486 0.6243; 0.6100 0.1398 0.8761; 0.5635 0.4015 0.1676; 0.6782 0.4012 0.4170; 0.5682 0.4080 0.6835; 0.6786 0.4010 0.9230; 0.6354 0.6380 0.1192; 0.6160 0.6511 0.3637; 0.6396 0.6418 0.6187; 0.6231 0.6345 0.8752; 0.5686 0.9117 0.1785; 0.6665 0.9057 0.4238; 0.5744 0.9234 0.6744; 0.6787 0.9046 0.9256; 0.8838 0.1150 0.1310; 0.8664 0.1062 0.3774; 0.8953 0.1098 0.6256; 0.8556 0.1169 0.8726; 0.8190 0.3477 0.1763; 0.9330 0.3428 0.4230; 0.8203 0.3471 0.6707; 0.9333 0.3402 0.9319; 0.8860 0.6083 0.1235; 0.8596 0.6071 0.3738; 0.8816 0.6099 0.6235; 0.8655 0.5982 0.8730; 0.8193 0.8441 0.1697; 0.9257 0.8465 0.4225; 0.8174 0.8444 0.6718; 0.9230 0.8316 0.9169"}}, "notes_on_the_results": {"doubts": ["In r²SCAN, the polar phase distorted past our own limits for counting it as that phase, or changed its variant. It ended 0.27 Å rms from the pure polar phase, with 4 atoms over 0.7 Å from its sites, and 25% of the way to the monoclinic phase.", "The cell that is listed as tetragonal is so only on average. It has distorted with the cell's own period, and only 0% of the Hf and Zr that could have eight bonds keep them. An undistorted tetragonal phase would lie higher."]}, "run_times": ["one phase's search with PET-MAD, and its r²SCAN+rVV10 relaxations in our DFT code, 5 runs (94 atoms): 1,066 to 3,399 s each on 4 vCPUs (AMD EPYC).", "one phase's search with PET-MAD, and its r²SCAN+rVV10 relaxations in our DFT code, 5 runs (94 atoms): 1,930 to 8,767 s each on 8 vCPUs (AMD EPYC).", "tighter r²SCAN+rVV10 relaxations of the phases in our DFT code, 6 runs (94 atoms): 57 to 347 s each on 8 vCPUs (AMD EPYC 9755, Intel Xeon).", "one phase's r²SCAN+rVV10 relaxations in our DFT code as a clamped film, with starts and steps from PET-MAD, 5 runs (94 atoms): 171 to 408 s each on 8 vCPUs (AMD EPYC, AMD EPYC 9755).", "r²SCAN+rVV10 single points in our DFT code, with a search for lower electronic states and Bader charges (94 atoms): 2,030 s on 8 vCPUs (AMD EPYC 9755).", "the phases, bands and saddle relaxed again in r²SCAN, in our DFT code, with steps from PET-MAD (94 atoms): 532 s on 8 vCPUs (AMD EPYC 9755).", "tighter r²SCAN relaxations of the phases in our DFT code (94 atoms): 387 s on 8 vCPUs (AMD EPYC 9755).", "r²SCAN single points in our DFT code, with a search for lower electronic states (94 atoms): 395 s on 8 vCPUs (AMD EPYC 9755).", "the phases, bands and saddle relaxed again in PBEsol, in our DFT code, with steps from PET-MAD (94 atoms): 1,488 s on 8 vCPUs (AMD EPYC 9755).", "tighter PBEsol relaxations of the phases in our DFT code (94 atoms): 282 s on 8 vCPUs (AMD EPYC 9755).", "PBEsol single points in our DFT code, with a search for lower electronic states (94 atoms): 184 s on 8 vCPUs (AMD EPYC 9755).", "the phases, bands and saddle relaxed again in LDA, in our DFT code, with steps from PET-MAD (94 atoms): 1,691 s on 8 vCPUs (AMD EPYC 9755).", "tighter LDA relaxations of the phases in our DFT code (94 atoms): 260 s on 8 vCPUs (AMD EPYC 9755).", "LDA single points in our DFT code, with a search for lower electronic states (94 atoms): 268 s on 8 vCPUs (AMD EPYC 9755).", "HSE06 single points in our DFT code, with a search for lower electronic states (94 atoms): 78 s on one H100."]}